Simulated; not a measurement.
{"material": "amorphous Y₂O₃", "defect": "Hf in place of Y", "method": "These results are calculated by density functional theory, in the hybrid HSE06 unless a key names another functional. The film is modelled by 6 periodic cells, with no surface, which were chosen from 12 for a low energy and a wide gap. First the learned potential PET-MAD-S 1.6 quenched them from the melt at about 600 K/ps, with springs to keep hot anions from pairing. r²SCAN then aged each by keeping whichever of over 100 local disturbances lowered it, and r²SCAN+rVV10 relaxed it to zero stress. Plain r²SCAN then relaxed its atoms once more. Each site is a random Y atom of a cell. The film only relaxes about the defect, and isn't melted or annealed with it, so an impurity that was there during growth may be bonded otherwise. Our plane-wave PAW DFT code relaxed each charge at fixed volume and spin, first in r²SCAN (500 eV) from distorted starts and from the neighbouring charges' structures, and then in HSE06 (450 eV) from the best of those, at the k-point (¼, ¼, ¼), with Γ too for the band edges. Spin–orbit coupling and zero-point motion are left out. Charged cells have Kumagai and Oba's correction, and vertical levels that of Gake et al., both in our own code, with the film's dielectric constants from perturbation theory in r²SCAN, at Γ in one to three of its cells.", "known_error": "In our tests, mostly on vacancies, H and main-group guests in oxides and nitrides, a site's thermodynamic level in HSE06 moved by 0.05 eV in VASP at the same structures (root mean square), by 0.2 in a cell four times as large, and by 0.2 with 60% more starts, which moved a mean of six sites by 0.1. Most hardly moved, and a few by 1 eV or more. Those starts moved HSE06's vertical levels by 0.4 eV, and formation energies in both HSE06 and r²SCAN by 0.2, apart from two sites in Si₃N₄. Where we compared them, HSE06's gaps of such cells lay from about 1.5 eV under measured ones (SiO₂ and AlN) to about 1 over (Nb₂O₅), so whether a level near an edge is in a real film's gap isn't settled.", "check_against_measurements": "In HSE06, eleven vertical levels in amorphous oxides were 0.9 eV from measured absorption, photoemission and detrapping energies (root mean square), which misses our bar of 0.6, though an absorption also has the attraction that these leave out. The error in a change was 1.2 eV, against 2.1 for predicting none. HSE06's thermodynamic levels in two silicate glasses failed against redox potentials in melts: under 80% of pairs were in order, and changes were worse than predicting none. A melt compensates each charge and these cells don't, and the errors follow the defect's charge, by about 1 eV for each unit.", "definitions": "A level is the Fermi level at which two relaxed charges are equal in energy, whatever barrier lies between them. A vertical level keeps the atoms of its first charge, and has no attraction between electron and hole. Each method's edges are its own highest filled and lowest empty levels of the same cell with nothing added. They can be tail states, and they and the film's own traps can lie on the miscoordinated atoms that a fast quench leaves. U is the level at which a charge gains an electron less that at which it loses one. It is given only at sites where every carrier is on or beside the defect, and the spin on the Hf changes in both steps with no bond between anions made or broken, so its mean needn't be the difference of the mean levels. A carrier counts as spread if under about half of it lies in a sphere of 15 atoms' volume. So small a cell can't hold a shallow, hydrogen-like state. A state with no unpaired electron is spin-restricted. Each method has its own state of each charge, which is the lowest that it found, except that one with a spread carrier has to be 0.7 eV lower to count, and one with a carrier trapped elsewhere 0.5 eV. Charges that weren't tried can be lower, as the film itself can trap further carriers. A bond is any contact within 0.45 Å of the covalent radii's sum that no third atom bridges at over 80°. Formation energies have the Fermi level at the method's own valence edge, and exchange atoms with hcp Hf and hcp Y. They leave out what the glass itself gained, where undoing the defect shows a gain. If the Hf held all the change, its formal valence would be the charge plus 3. An atom's spin or share is that in its Voronoi cell.", "charges_tried": ["+1", "0", "−1"], "site": "6 of 6", "place_angstrom": [4.12, 4.8, 5.22], "bonds_of_the_Y_that_was_there_in_r2scan": "O at 2.29, O at 2.30, O at 2.34, O at 2.36, O at 2.46, O at 2.58, O at 2.65 Å", "the_host_cells_atoms_by_number_of_bonds_in_r2scan": {"O": {"3": 6, "4": 49, "5": 8}, "Y": {"5": 8, "6": 24, "7": 10}}, "structure_before_relaxing_made_from_the_r2scan_host": {"lattice_angstrom": [[11.605, -0.215, 0.183], [-0.215, 11.305, 0.391], [0.176, 0.379, 11.772]], "positions_angstrom": {"O1": [-0.41, 0.93, 12.12], "O2": [6.47, 3.55, 2.12], "O3": [4.42, 1.13, 8.62], "O4": [11.68, 0.71, 3.46], "O5": [8.88, 2.9, -0.3], "O6": [1.23, 11.81, 10.19], "O7": [3.0, 3.74, 3.3], "O8": [2.15, 9.4, 5.01], "O9": [9.16, 2.16, 5.66], "O10": [8.47, 10.74, 4.76], "O11": [7.64, 7.24, 1.96], "O12": [4.98, 7.55, 0.39], "O13": [8.04, 4.28, 8.83], "O14": [4.86, 3.92, 7.53], "O15": [8.66, 6.51, 5.47], "O16": [3.49, 5.86, 12.77], "O17": [0.85, 2.41, 6.83], "O18": [4.83, 4.09, 11.11], "O19": [11.3, 9.47, 8.98], "O20": [5.01, 6.1, 3.46], "O21": [5.11, 1.3, 1.24], "O22": [7.23, 9.46, 10.69], "O23": [4.6, -0.33, 10.94], "O24": [2.34, 4.78, 6.67], "O25": [6.36, 1.34, 4.34], "O26": [8.98, 1.95, 2.37], "O27": [11.36, -3.45, 5.2], "O28": [9.47, 0.13, 8.79], "O29": [1.27, 5.85, 9.19], "O30": [10.18, 9.02, 3.08], "O31": [7.47, 10.83, 1.96], "O32": [4.38, 6.94, 6.11], "O33": [2.37, 1.24, 0.44], "O34": [9.74, 6.92, 9.36], "O35": [5.02, 9.41, 8.68], "O36": [10.98, -0.19, 6.25], "O37": [11.0, 2.53, 9.35], "O38": [3.23, 0.76, 3.18], "O39": [2.44, 7.26, 3.02], "O40": [6.64, 6.77, 8.23], "O41": [6.85, 1.7, 10.5], "O42": [1.17, 6.44, 0.11], "O43": [11.4, 6.46, 3.01], "O44": [8.24, 9.14, 7.31], "O45": [4.02, 2.17, 5.59], "O46": [4.13, 6.34, 9.62], "O47": [10.5, 8.8, 11.59], "O48": [11.62, 3.65, 3.72], "O49": [10.12, 5.8, 12.34], "O50": [1.66, 9.56, 1.69], "O51": [8.98, 4.79, 3.36], "O52": [2.45, 3.23, 9.67], "O53": [2.2, -0.04, 7.03], "O54": [4.93, 9.97, 5.59], "O55": [4.92, 9.47, 2.63], "O56": [7.24, 1.13, 7.72], "O57": [1.97, 8.42, 8.15], "O58": [10.48, 4.89, 6.88], "O59": [6.31, 4.12, 5.04], "O60": [6.84, 8.33, 4.67], "O61": [0.95, 3.95, 12.55], "O62": [1.82, 8.77, -0.97], "O63": [6.85, 6.02, 11.0], "Y64": [6.01, 2.39, 6.48], "Y65": [12.11, 10.28, 11.99], "Y66": [0.63, 9.45, 6.77], "Y67": [9.24, 9.2, 9.6], "Y68": [9.89, -0.1, 2.38], "Y69": [11.25, 1.9, 5.21], "Y70": [2.97, 6.59, 7.81], "Y71": [7.95, 2.93, 3.99], "Y72": [4.27, 2.02, 10.8], "Y73": [4.12, 8.07, 4.18], "Y74": [10.21, 3.65, 1.7], "Y75": [6.04, 11.23, 9.72], "Y76": [6.54, 8.94, 1.12], "Y77": [1.57, 5.32, 2.31], "Y78": [12.02, 4.1, 8.07], "Y79": [7.13, 6.16, 3.88], "Y80": [2.92, 10.37, 9.27], "Y81": [8.73, 6.05, 7.61], "Y82": [3.48, 10.9, 1.71], "Y83": [4.79, 2.4, 3.14], "Y84": [0.05, 0.7, 8.11], "Y85": [0.46, 7.74, 9.99], "Y86": [3.21, 11.25, 5.59], "Y87": [0.73, 8.62, 3.51], "Y88": [3.0, 2.51, 7.56], "Y89": [2.8, 7.74, 0.74], "Y90": [7.24, 1.73, 0.84], "Y91": [6.44, 10.56, 4.01], "Y92": [8.85, 5.36, 10.76], "Y93": [1.61, 2.08, 2.36], "Y94": [0.57, 1.98, -0.86], "Y95": [9.12, 8.68, 5.16], "Y96": [5.59, 5.66, 12.82], "Y97": [9.82, 7.26, 1.63], "Y98": [5.84, 4.81, 9.26], "Y99": [2.65, 5.15, 10.88], "Y100": [10.55, 5.49, 4.78], "Y101": [6.04, 8.44, 6.84], "Y102": [8.75, 2.23, 9.43], "Y103": [8.59, 11.41, 6.92], "Y104": [5.78, 7.83, 10.08], "Hf105": [4.12, 4.8, 5.22]}}, "gap_in_hse06_ev": 5.1, "gap_in_r2scan_ev": 4.08, "levels": [{"charges": "+1/0", "above_valence_edge_in_hse06_ev": 4.61, "below_conduction_edge_in_hse06_ev": 0.49, "above_valence_edge_in_r2scan_ev": 3.78}, {"charges": "0/−1", "above_valence_edge_in_hse06_ev": 4.32, "below_conduction_edge_in_hse06_ev": 0.78, "above_valence_edge_in_r2scan_ev": 3.45}, {"charges": "+1/−1", "above_valence_edge_in_hse06_ev": 4.46, "below_conduction_edge_in_hse06_ev": 0.64, "above_valence_edge_in_r2scan_ev": 3.61}], "vertical_levels": [{"from_charge": "0", "to_charge": "+1", "above_valence_edge_in_hse06_ev": 2.93, "below_conduction_edge_in_hse06_ev": 2.17}, {"from_charge": "−1", "to_charge": "0", "above_valence_edge_in_hse06_ev": 2.92, "below_conduction_edge_in_hse06_ev": 2.18}], "u_by_charge_in_hse06_ev": {"0": -0.29}, "states_in_hse06": [{"charge": "+1", "unpaired_electrons": 0, "lowest_of_the_charges_tried_at_fermi_levels": "below 4.46 eV", "formation_energy_in_r2scan_ev": -1.53, "correction_included_in_hse06_ev": 0.17, "bonds_of_the_added_Hf": "O at 2.04, O at 2.10, O at 2.13, O at 2.14, O at 2.20, O at 2.36 Å", "unpaired_electrons_tried_in_either_method": [0], "starts": {"HSE06": 1, "r²SCAN": 7}, "largest_force_ev_per_angstrom": 0.01, "relaxed_positions_of_atoms_that_moved_over_0.15_angstrom": {"O1": [-0.13, 1.06, 12.4], "O4": [11.56, 0.54, 3.59], "O7": [3.26, 4.08, 3.79], "O14": [4.91, 3.95, 7.39], "O16": [3.49, 5.7, 12.85], "O20": [5.02, 6.15, 3.75], "O24": [2.51, 4.8, 6.62], "O33": [2.41, 1.1, 0.29], "O38": [3.1, 0.84, 3.13], "O45": [4.04, 1.99, 5.63], "Y77": [1.71, 5.19, 2.53], "Y93": [1.29, 1.68, 2.09], "Y96": [5.59, 5.55, 12.68], "Hf105": [4.29, 4.93, 5.34]}}, {"charge": "0", "unpaired_electrons": 1, "carriers": "on or beside the defect", "formation_energy_in_r2scan_ev": 2.25, "bonds_of_the_added_Hf": "O at 2.07, O at 2.10, O at 2.13, O at 2.18, O at 2.18 Å", "atoms_with_most_spin": [{"atom": "Hf105", "spin": 0.31}, {"atom": "Y77", "spin": 0.13, "from_the_added_atom_angstrom": 3.5, "bonds": "O at 2.16, O at 2.19, O at 2.30, O at 2.38, O at 2.46, O at 2.65, O at 2.78 Å"}, {"atom": "O39", "spin": 0.1, "from_the_added_atom_angstrom": 3.7, "bonds": "Y at 2.19, Y at 2.19, Y at 2.21, Y at 2.21 Å"}], "other_minima": [{"uncorrected_energy_over_this_in_hse06_ev": -0.23, "unpaired_electrons": 1, "carriers": "some trapped elsewhere in the film"}], "unpaired_electrons_tried_in_either_method": [1], "starts": {"HSE06": 2, "r²SCAN": 10}, "largest_force_ev_per_angstrom": 0.029, "relaxed_positions_of_atoms_that_moved_over_0.15_angstrom": {"O3": [4.28, 0.9, 8.9], "O7": [3.12, 3.83, 3.55], "O14": [5.04, 3.48, 7.91], "O23": [4.94, -0.5, 11.27], "O24": [2.73, 4.65, 6.66], "O39": [2.44, 7.43, 2.82], "O42": [1.22, 6.44, -0.05], "O45": [4.12, 1.93, 5.75], "O59": [6.01, 4.11, 4.99], "Y76": [6.36, 9.08, 1.05], "Y77": [1.68, 5.39, 2.49], "Y88": [3.1, 2.41, 7.65], "Hf105": [4.04, 4.94, 5.08]}}, {"charge": "−1", "unpaired_electrons": 0, "carriers": "on or beside the defect", "lowest_of_the_charges_tried_at_fermi_levels": "above 4.46 eV", "formation_energy_in_r2scan_ev": 5.69, "correction_included_in_hse06_ev": 0.01, "bonds_of_the_added_Hf": "O at 2.04, O at 2.07, O at 2.10, O at 2.27 Å", "other_minima": [{"uncorrected_energy_over_this_in_hse06_ev": 0.08, "unpaired_electrons": 0}, {"uncorrected_energy_over_this_in_hse06_ev": 0.32, "unpaired_electrons": 2, "carriers": "some trapped elsewhere in the film"}], "unpaired_electrons_tried_in_either_method": [0, 2], "starts": {"HSE06": 3, "r²SCAN": 12}, "largest_force_ev_per_angstrom": 0.038, "relaxed_positions_of_atoms_that_moved_over_0.15_angstrom": {"O2": [6.46, 3.69, 2.35], "O3": [4.25, 0.85, 8.95], "O7": [2.96, 3.81, 3.5], "O11": [7.46, 7.28, 2.0], "O13": [8.01, 4.14, 8.86], "O14": [4.97, 3.45, 8.07], "O15": [8.79, 6.62, 5.39], "O20": [4.91, 6.01, 3.66], "O21": [5.11, 1.39, 1.37], "O23": [4.92, -0.51, 11.32], "O24": [2.56, 4.65, 6.74], "O25": [6.47, 1.49, 4.35], "O34": [9.66, 6.82, 9.16], "O39": [2.46, 7.49, 2.77], "O43": [11.41, 6.55, 2.89], "O45": [4.18, 1.94, 5.81], "O50": [1.61, 9.69, 1.58], "O51": [9.05, 4.92, 3.27], "O58": [10.53, 4.79, 6.76], "O59": [7.19, 4.37, 5.64], "Y64": [6.15, 2.61, 6.53], "Y65": [11.97, 10.23, 11.94], "Y67": [9.2, 9.1, 9.46], "Y71": [8.09, 3.04, 4.05], "Y73": [3.98, 8.12, 4.22], "Y76": [6.35, 9.12, 1.06], "Y80": [2.83, 10.26, 9.21], "Y81": [8.54, 5.66, 7.33], "Y83": [4.8, 2.46, 3.28], "Y87": [0.7, 8.71, 3.38], "Y88": [3.1, 2.38, 7.69], "Y97": [9.64, 7.25, 1.63], "Y100": [10.66, 5.6, 4.73], "Hf105": [3.57, 5.07, 4.98]}}]}